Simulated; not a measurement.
{"material": "amorphous SiO₂/largely crystalline HfO₂ with an oxide layer of 75% Al and 25% Ag", "family": "dipole layers between amorphous silica and largely crystalline hafnia", "design": {"dopant": "Al", "codopant": "Ag", "share": 25}, "added_cations_1e14_per_cm2": {"Ag": 1.81, "Al": 5.44}, "method": "Learned potentials made this structure. NEP89 quenched the two films, and PET-MAD relaxed them, and then, with every mass set to 25 u, melted the middle of the stack at 5000 K, held it at 3200 K for 4.5 ps, cooled it to 1400 K in 9 ps and then to 100 K, and relaxed it. r²SCAN at 500 eV (PAW, Γ point, dipole correction) then relaxed it for up to 12 steps, towards 0.12 eV/Å. Atoms tagged 0 stayed where the potentials put them, and those tagged 2 moved as one body. The undoped stacks' and crystalline oxides' values were calculated beforehand in the DFT code, with the same PAW files. A threshold shift is the vacuum step of a blank, which is the same stack with a layer of HfO₂, less this stack's.", "check_against_measurements": "This method missed its check: for six elements, differences between mean shifts were 0.32 V off, where 0.25 was allowed and predicting no change gives 0.44. That supports a large change's direction, and not its size. The other quantities are unchecked. No measured shift was compared for Ag. Measured with Al alone, in other stacks: +40 mV for each 10¹⁴/cm² (Suarez-Segovia et al., IEEE Electron Device Letters), and +0.12 V for 0.56 nm of its oxide (Zheng et al., IEEE Transactions on Electron Devices, 2022).", "limits": "There is no silicon channel, gate metal or fixed charge, and the layer was put at the interface by hand. The potentials have no explicit long-range electrostatics. PET-MAD's energies favour large dipoles more than r²SCAN's do, so it probably exaggerates differences between layers. The slab's free faces can set its gap. The melt's height is fixed by an assumed volume for each oxide, which the added thickness mostly repeats.", "note": "This is one small glass. Its step scatters from glass to glass by 0.6 to 1.2 V, depending on the layer, so only the mean of many is a prediction. A state's shares are as the DFT code divides it among the atoms, and another division would give other shares.", "zero_of_the_shifts": "The blank only adds HfO₂ to HfO₂, which should shift nothing, yet its vacuum step lies 0.26 ± 0.05 V from that of the stack with no layer, for an unknown cause. So the zero of these shifts is unsure by about that much, and those from the blank were mostly more negative than the measured ones.", "threshold_shift_of_all_cells_V": {"mean": -0.353, "standard_error": 0.078, "cells": 125, "mean_from_the_stack_with_no_layer": -0.095}, "r2SCAN": {"vacuum_step_hafnia_less_silica_eV": -0.128, "slab_gap_eV": 3.447, "highest_filled_state_shares": {"O": 0.95, "Si": 0.0, "Hf": 0.05, "Al": 0.0, "Ag": 0.0}, "lowest_empty_state_shares": {"O": 0.44, "Si": 0.06, "Hf": 0.01, "Al": 0.0, "Ag": 0.49}, "threshold_shift_V": -0.326, "largest_force_left_eV_per_angstrom": 0.101, "dopants": {"Ag": {"effective_coordination_number": 2.85, "oxygen_bond_angstrom": 2.332, "share_of_its_oxygens_on_Si": 1.0, "share_of_its_oxygens_on_Hf": 0.0}, "Al": {"effective_coordination_number": 3.96, "oxygen_bond_angstrom": 1.765, "share_of_its_oxygens_on_Si": 0.16, "share_of_its_oxygens_on_Hf": 0.84}}, "Si_O_Si_bridges": 43, "oxygens_on_one_Si": 10, "O_O_bonds": 0}, "structure_from_the_learned_potentials": {"cell_angstrom": [10.5, 10.5, 29.0], "elements": "O O Si Si Si O O O Si O O Si O O Si O Si O Si Si O O O O O Si O Si O O O O Si O Si Si O O Si O O O O Si O O O O O O Si O O Si O O O O O O Si O Si O Si Si O O O Si Si O O O O O O O Hf O O Hf O Hf O Hf Hf O Hf O Hf Hf O O Hf O O O Hf O O O O O O Hf O O Hf O O Hf O O Hf O Hf O Hf O Hf Hf Hf O Hf O Hf O O O Hf O O O O O O O O O Hf O O Hf Al O O Ag O Al O Ag O Al O O Al O O Al O Al", "tags": "111000111001100110111010000111100000001000100111101011110011111010111000221111211121221112211211222122211221112111112111122122111212121122111112111111111111111111", "positions_angstrom": [[3.247, 9.41, 13.081], [9.503, 0.992, 10.628], [1.252, 6.454, 11.187], [5.177, 0.056, 7.052], [10.236, 8.836, 7.438], [8.065, 0.122, 8.751], [2.399, 2.669, 12.72], [4.759, 8.991, 10.856], [6.03, 2.465, 11.622], [1.141, 4.42, 7.832], [4.697, 5.555, 5.871], [1.258, 3.302, 11.752], [5.584, 3.717, 10.649], [2.021, 5.082, 5.467], [1.091, 3.98, 6.265], [2.573, 7.359, 11.506], [8.79, 0.612, 14.81], [6.965, 6.523, 7.015], [9.125, 10.09, 9.878], [4.614, 4.036, 9.376], [1.115, 6.347, 9.574], [5.476, 10.496, 8.615], [8.109, 6.656, 9.447], [4.266, 1.364, 6.653], [8.49, 2.088, 7.022], [3.159, 6.142, 5.997], [2.283, 10.496, 5.681], [4.896, 0.001, 10.157], [1.284, 4.91, 11.723], [1.59, 2.606, 10.303], [8.758, 7.931, 13.501], [9.384, 10.019, 6.642], [2.674, 8.983, 6.195], [4.204, 9.258, 6.773], [2.622, 1.268, 6.665], [8.585, 3.684, 6.679], [8.774, 4.814, 7.859], [2.877, 6.382, 7.584], [2.708, 1.736, 9.54], [6.706, 0.15, 6.446], [2.934, 7.616, 5.313], [1.292, 8.655, 7.027], [8.755, 0.818, 13.177], [8.154, 0.487, 7.173], [1.854, 2.555, 6.087], [8.679, 9.093, 11.094], [3.287, 4.932, 9.621], [7.668, 2.731, 11.747], [5.087, 2.525, 12.939], [9.471, 7.399, 7.245], [3.725, 3.327, 13.431], [7.084, 4.106, 6.088], [0.324, 9.519, 12.623], [9.055, 1.803, 11.958], [5.908, 0.977, 10.975], [6.941, 7.392, 15.618], [10.009, 3.853, 5.832], [5.543, 4.683, 8.235], [9.742, 0.064, 17.941], [10.402, 7.11, 11.718], [9.658, 8.45, 12.294], [4.839, 7.272, 12.799], [3.782, 8.294, 12.066], [2.164, 1.002, 8.225], [4.468, 5.975, 13.737], [2.068, 5.464, 8.648], [10.266, 2.855, 12.226], [3.968, 2.61, 9.004], [3.387, 0.559, 10.418], [8.352, 6.4, 7.877], [6.032, 5.204, 6.761], [10.206, 9.215, 9.019], [9.421, 3.316, 22.042], [1.915, 10.176, 21.423], [1.721, 1.728, 19.934], [8.384, 5.397, 15.269], [5.955, 6.546, 18.191], [1.337, 5.613, 18.031], [3.357, 8.577, 21.872], [0.576, 8.663, 18.986], [4.268, 0.984, 17.327], [0.296, 9.153, 16.859], [9.999, 8.66, 23.687], [5.918, 3.777, 20.909], [1.945, 1.582, 23.348], [3.126, 1.54, 21.685], [1.612, 10.151, 14.04], [4.968, 5.676, 20.76], [9.441, 3.887, 16.053], [4.174, 3.358, 21.838], [8.732, 1.397, 21.837], [0.49, 0.154, 19.674], [3.196, 7.627, 17.471], [6.856, 4.732, 22.583], [5.922, 10.319, 20.866], [2.165, 1.087, 15.215], [9.812, 7.01, 21.801], [7.258, 7.723, 23.613], [5.983, 6.596, 22.662], [2.162, 2.994, 17.505], [9.926, 10.151, 21.547], [1.55, 3.532, 21.549], [2.026, 8.628, 23.502], [6.872, 1.976, 21.132], [10.19, 10.302, 15.187], [0.672, 6.903, 23.262], [1.769, 6.792, 21.563], [8.933, 2.119, 15.39], [0.354, 6.691, 19.426], [9.0, 6.813, 18.812], [1.938, 5.007, 23.571], [3.816, 9.449, 18.202], [2.826, 4.82, 19.802], [1.947, 10.483, 17.864], [8.062, 3.002, 18.802], [9.916, 3.424, 18.016], [8.765, 5.22, 21.803], [7.776, 4.397, 20.152], [1.162, 3.659, 19.366], [4.495, 1.132, 19.978], [3.989, 6.213, 18.831], [3.069, 5.153, 21.863], [0.557, 3.365, 23.242], [10.361, 4.948, 20.29], [8.428, 8.52, 22.208], [9.941, 1.4, 23.53], [7.293, 7.637, 19.178], [5.731, 3.35, 18.955], [9.382, 1.581, 19.917], [7.425, 10.313, 22.206], [6.385, 5.508, 16.363], [9.962, 5.19, 23.583], [7.508, 3.986, 17.116], [5.442, 8.368, 21.425], [7.484, 6.908, 21.163], [3.339, 8.128, 19.842], [3.987, 6.743, 22.923], [4.353, 0.001, 22.11], [7.517, 8.954, 17.547], [7.954, 9.403, 20.019], [2.427, 4.586, 16.298], [5.56, 9.408, 19.051], [3.838, 4.828, 12.784], [0.733, 10.25, 23.136], [2.61, 1.39, 16.861], [0.689, 4.467, 15.387], [3.507, 3.479, 15.004], [6.56, 7.702, 10.433], [9.831, 7.671, 16.182], [8.088, 10.314, 18.457], [4.777, 9.046, 16.194], [8.064, 4.827, 10.632], [7.469, 10.316, 15.25], [6.57, 9.056, 16.063], [1.887, 8.811, 15.483], [5.676, 5.293, 14.528], [3.421, 7.971, 15.759], [4.276, 5.149, 17.113], [3.356, 6.488, 14.841], [5.286, 1.726, 18.513], [7.032, 1.213, 18.379], [8.626, 7.129, 15.036]]}, "structure_after_r2SCAN": {"cell_angstrom": [10.5, 10.5, 29.0], "elements": "O O Si Si Si O O O Si O O Si O O Si O Si O Si Si O O O O O Si O Si O O O O Si O Si Si O O Si O O O O Si O O O O O O Si O O Si O O O O O O Si O Si O Si Si O O O Si Si O O O O O O O Hf O O Hf O Hf O Hf Hf O Hf O Hf Hf O O Hf O O O Hf O O O O O O Hf O O Hf O O Hf O O Hf O Hf O Hf O Hf Hf Hf O Hf O Hf O O O Hf O O O O O O O O O Hf O O Hf Al O O Ag O Al O Ag O Al O O Al O O Al O Al", "tags": "111000111001100110111010000111100000001000100111101011110011111010111000221111211121221112211211222122211221112111112111122122111212121122111112111111111111111111", "positions_angstrom": [[3.464, 9.361, 13.108], [9.566, 1.084, 10.54], [1.372, 6.534, 11.175], [5.177, 0.056, 7.052], [10.236, 8.836, 7.438], [8.065, 0.122, 8.751], [2.518, 2.785, 12.713], [4.857, 9.03, 10.808], [6.107, 2.49, 11.595], [1.141, 4.42, 7.832], [4.697, 5.555, 5.871], [1.37, 3.394, 11.741], [5.595, 3.712, 10.623], [2.021, 5.082, 5.467], [1.091, 3.98, 6.265], [2.736, 7.386, 11.45], [9.076, 0.808, 14.749], [6.965, 6.523, 7.015], [9.166, 10.151, 9.856], [4.616, 4.035, 9.365], [1.149, 6.385, 9.571], [5.476, 10.496, 8.615], [8.116, 6.706, 9.436], [4.266, 1.364, 6.653], [8.49, 2.088, 7.022], [3.159, 6.142, 5.997], [2.283, 10.496, 5.681], [4.955, 0.028, 10.16], [1.399, 5.001, 11.724], [1.666, 2.656, 10.302], [8.941, 8.171, 13.47], [9.384, 10.019, 6.642], [2.674, 8.983, 6.195], [4.204, 9.258, 6.773], [2.622, 1.268, 6.665], [8.585, 3.684, 6.679], [8.774, 4.814, 7.859], [2.877, 6.382, 7.584], [2.745, 1.751, 9.526], [6.706, 0.15, 6.446], [2.934, 7.616, 5.313], [1.292, 8.655, 7.027], [8.928, 0.924, 13.115], [8.154, 0.487, 7.173], [1.854, 2.555, 6.087], [8.786, 9.197, 11.117], [3.288, 4.928, 9.615], [7.744, 2.788, 11.687], [5.2, 2.557, 12.931], [9.471, 7.399, 7.245], [3.868, 3.407, 13.427], [7.084, 4.106, 6.088], [0.549, 9.706, 12.522], [9.163, 1.901, 11.883], [5.989, 1.007, 10.948], [7.171, 7.572, 15.526], [10.009, 3.853, 5.832], [5.543, 4.683, 8.235], [10.029, 0.256, 17.872], [10.574, 7.261, 11.734], [9.87, 8.637, 12.266], [5.095, 7.287, 12.632], [3.951, 8.314, 11.999], [2.164, 1.002, 8.225], [4.729, 6.038, 13.66], [2.068, 5.464, 8.648], [10.354, 2.969, 12.153], [3.98, 2.624, 8.94], [3.449, 0.611, 10.428], [8.352, 6.4, 7.877], [6.032, 5.204, 6.761], [10.206, 9.215, 9.019], [9.801, 3.598, 21.922], [2.295, 10.459, 21.304], [2.104, 1.992, 19.824], [8.686, 5.592, 15.133], [6.416, 6.712, 18.103], [1.687, 5.895, 17.84], [3.738, 8.859, 21.752], [1.001, 8.917, 18.879], [4.588, 1.275, 17.245], [0.57, 9.328, 16.812], [10.38, 8.942, 23.567], [6.296, 4.047, 20.792], [2.326, 1.864, 23.229], [3.507, 1.822, 21.566], [1.855, 10.293, 13.988], [5.34, 5.939, 20.643], [9.76, 4.102, 15.932], [4.555, 3.641, 21.718], [9.112, 1.68, 21.718], [0.868, 0.424, 19.553], [3.637, 7.825, 17.336], [7.236, 5.015, 22.463], [6.292, 10.601, 20.744], [2.508, 1.224, 15.095], [10.192, 7.292, 21.681], [7.638, 8.006, 23.494], [6.363, 6.879, 22.542], [2.474, 3.254, 17.412], [10.306, 10.434, 21.427], [1.93, 3.814, 21.429], [2.407, 8.91, 23.382], [7.316, 2.281, 20.94], [10.482, 10.502, 15.105], [1.052, 7.185, 23.142], [2.149, 7.074, 21.444], [9.268, 2.327, 15.263], [0.942, 6.943, 19.402], [9.549, 7.104, 18.75], [2.318, 5.29, 23.452], [4.121, 9.707, 18.04], [3.11, 5.2, 19.677], [2.267, 10.771, 17.735], [8.435, 3.256, 18.73], [10.271, 3.694, 17.898], [9.146, 5.502, 21.683], [8.147, 4.718, 20.012], [1.494, 3.895, 19.256], [4.906, 1.527, 19.936], [4.442, 6.468, 18.716], [3.449, 5.435, 21.743], [0.938, 3.647, 23.123], [10.759, 5.236, 20.178], [8.808, 8.802, 22.089], [10.322, 1.682, 23.41], [7.816, 7.777, 19.058], [6.099, 3.645, 18.833], [9.821, 1.901, 19.814], [7.805, 10.596, 22.086], [6.677, 5.656, 16.271], [10.342, 5.473, 23.463], [7.869, 4.189, 17.007], [5.822, 8.65, 21.305], [7.862, 7.183, 21.054], [3.696, 8.353, 19.713], [4.368, 7.026, 22.804], [4.734, 0.283, 21.99], [7.795, 9.132, 17.461], [8.265, 9.623, 19.894], [2.697, 4.885, 16.239], [5.822, 9.814, 18.909], [4.023, 4.898, 12.758], [1.114, 10.532, 23.016], [2.95, 1.676, 16.718], [1.01, 4.679, 15.262], [3.733, 3.613, 14.998], [6.943, 7.45, 11.159], [10.065, 7.903, 16.083], [8.357, 10.522, 18.327], [5.061, 9.324, 16.026], [8.097, 4.897, 10.639], [7.763, 10.549, 15.258], [6.847, 9.25, 15.981], [2.149, 8.969, 15.448], [5.978, 5.405, 14.411], [3.736, 8.197, 15.611], [4.64, 5.372, 16.997], [3.66, 6.671, 14.739], [5.643, 2.005, 18.409], [7.388, 1.476, 18.275], [8.866, 7.32, 14.97]]}, "run_times": ["melt and quench of 2 cells with the learned potential PET-MAD, 64 runs (162 atoms): 2,179 to 6,500 s each on 4 vCPUs (AMD EPYC, Intel Xeon).", "r²SCAN relaxation, 127 runs (162 atoms): 92 to 948 s each on 16 vCPUs (AMD EPYC, Intel Xeon).", "HSE06 single point, 4 runs (162 atoms): 328 to 1,134 s each on 16 vCPUs (AMD EPYC, Intel Xeon)."]}